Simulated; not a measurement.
{"formula": "CuScSnS3", "space_group": "Cmc2_1", "property": "effective masses", "method": {"name": "r²SCAN without spin–orbit coupling or phonons, as the bare bands' conductivity masses, averaged over each edge's carriers at 300 K", "program": "The DFT code and BoltzTraP2 26.3.1", "known_error": "In our tests against HSE06 with spin–orbit coupling, r²SCAN's mean masses were 8% off for the electrons of 12 semiconductors and 13% off for the holes of nine, which were mostly too light."}, "notes": ["A carrier's mass is the harmonic mean over directions.", "The distance to the next band is the least at one k-point, among the states within 0.1 eV of the edge.", "Coordinates of k are in the reciprocal axes of the conventional cell.", "The remaining notes are on the crystal's structure and ground state.", "r²SCAN puts Cu's and Ag's filled d levels too high, so such a compound's gap is typically 0.6 to 1.1 eV too narrow, and can close."], "values": {"electron_mass_mₑ": 0.85, "electron_masses_by_direction_mₑ": {"along a": 0.37, "along b": 1.7, "along c": 4.6}, "electron_density_of_states_mass_mₑ": 2.0, "effective_density_of_conduction_states_at_300_K_per_cm3": 6.9e+19, "conduction_bottom_at": "near k = (0, 1, 0.39)", "distance_to_the_next_conduction_band_eV": 0.0, "hole_mass_mₑ": 1.6, "hole_masses_by_direction_mₑ": {"along c": 1.2, "along a": 1.5, "along b": 2.5}, "hole_density_of_states_mass_mₑ": 2.4, "effective_density_of_valence_states_at_300_K_per_cm3": 9.3e+19, "valence_top_at": "Γ", "distance_to_the_next_valence_band_eV": 0.06}, "structure": {"cell": {"a": 3.803, "b": 13.062, "c": 9.856}, "sites": [["Cu", "4a", 0, 0.0407, 0], ["Sc", "4a", 0, 0.496, 0.2575], ["Sn", "4a", 0, 0.2287, 0.4345], ["S", "4a", 0, 0.1232, 0.2066], ["S", "4a", 0, 0.1411, 0.812], ["S", "4a", 0, 0.4361, 0.0056]], "relaxed_in": "r²SCAN", "starting_structure": "a calculated one, made by putting other elements into a structure from the Materials Project or the Crystallography Open Database and relaxing it with the learned potential PET-OMat"}, "ground_state": {"method": "r²SCAN", "program": "dft", "energy_above_hull_meV_per_atom": 31, "magnetic_order": "none"}, "run_times": {"this_property": ["r²SCAN single point with band energies, 2 runs (12 atoms, 48 k-points): 8 s (bands at 1 k-point) and 19 s (bands at 66 k-points) on 4 vCPUs (AMD EPYC).", "r²SCAN single point with band energies, 4 runs (12 atoms, 48 k-points): from 11 s (bands at 284 k-points) to 21 s (bands at 320 k-points) on 16 vCPUs (AMD EPYC), summing to 68 s.", "BoltzTraP2, band interpolation and Boltzmann transport (12 atoms, 7 bands, 565 irreducible k-points): 7 s on 4 vCPUs (Intel Xeon).", "Together these used 20 vCPU-minutes."]}}